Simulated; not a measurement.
{"formula": "ScTe4", "space_group": "P4/mcc", "property": "electric field gradients and quadrupole couplings", "method": {"name": "r²SCAN+rVV10", "program": "dft", "known_error": "In our tests on 74 crystals, 83 quadrupole couplings of various elements lay typically 10% from the measured ones, and within 25% four times in five, though small ones can be far off."}, "notes": ["The gradients are for atoms at rest. Vzz is the tensor's principal value of largest size. A coupling is the size of eQVzz/h, for the isotope's tabulated quadrupole moment Q (Stone, IAEA, INDC(NDS)-0833, 2021).", "Spin–orbit coupling is left out, which can move the gradients at and beside Te. In our tests it moved some heavy elements' by next to nothing, and Bi's in Bi₂Se₃ by over half."], "caution": "Some of these results are doubtful; see the notes after them.", "values": {"sites": {"Sc": {"Vzz_1e21_V_per_m2": 0.14, "asymmetry": 0.0, "Vzz_axis": "along c", "isotope": "45Sc", "quadrupole_coupling_size_MHz": 0.736, "highest_NQR_line_MHz": 0.158}, "Te": {"Vzz_1e21_V_per_m2": -50.7, "asymmetry": 1.0}}}, "structure": {"cell": {"a": 6.384, "c": 7.654}, "sites": [["Sc", "2a", 0, 0, 0.25], ["Te", "8m", 0.151, 0.3346, 0]], "relaxed_in": "r²SCAN+rVV10", "starting_structure": "a calculated one, made by putting other elements into a structure from the Materials Project or the Crystallography Open Database and relaxing it with the learned potential PET-OMat"}, "ground_state": {"method": "r²SCAN+rVV10", "program": "dft", "energy_above_hull_meV_per_atom": 67, "magnetic_order": "none"}, "notes_on_the_results": {"notes": ["At Sc, a coarser mesh of k-points changes the gradient by 7%.", "At Te, a coarser mesh of k-points may change the gradient by up to a quarter, or by 0.04 × 10²¹ V/m² where it is small.", "Where the asymmetry is near 1, Vzz's sign and axis say little."]}, "run_times": {"this_property": ["r²SCAN+rVV10 single point with electric field gradients, 2 runs (10 atoms): 9 s (588 k-points) and 17 s (1,296 k-points) on 16 vCPUs (AMD EPYC)."]}}